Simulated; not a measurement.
{"fragment": "RhF6", "formula": "RhF6", "covered_by": "B*, 24 in the cell, or 23.8 a nm²", "face": "Rh(111)", "about": "Part of a network of reactions for the thermal atomic layer deposition of Rh on itself. The slab was cut from the crystal at rev-vdW-DF2's lattice (a = 3.811 Å), and is 6.6 Å thick, with its lowest 50% of atoms held. In rev-vdW-DF2's tests of this slab with Cl, CO and an adatom, a finer k-mesh than the energies' moved an energy of adsorption by up to 0.01 eV (0.6%), a wider cell (where the site was the same) by 0.04 eV (2.1%), and more held layers by 0.06 eV (3.0%), where the percentages are of those energies' mean size. The clean slab has no moment in rev-vdW-DF2, but r²SCAN+rVV10 has a magnetic state that is 3 meV an atom lower, which isn't used.", "method": "Plane-wave PAW DFT in our DFT code. rev-vdW-DF2 made the structures and vibrations, from starts that learned potentials proposed, and r²SCAN+rVV10, optB88-vdW and RPBE are single points on those structures. optB88-vdW is close kin to rev-vdW-DF2, so their agreement shows little. RPBE has no dispersion, so it binds large fragments too weakly, to the slab and to each other. A star marks what is adsorbed. Energies are electronic, with no zero-point energy unless they say so. PET-MAD ran with D3 dispersion. The slab is Rh64, with its lowest 32 atoms held, in a cell of 1.01 nm² by 27.5 Å, with a dipole correction. Its k-mesh is 2×2 shifted for structures and 3×3 shifted for energies, which are extrapolated from a Gaussian smearing of 0.2 eV. Each energy had a search for lower electronic states. rev-vdW-DF2's also tested for a magnet, and the other methods have spin only where it found one. In a bond or a structure the slab's atoms are marked (s) and the layer's (l), and z is from the slab's highest atom under the layer alone. Atoms count as bonded within 1.22 times the sum of their covalent radii plus 0.1 Å, and hollows of different stacking aren't told apart. Wavenumbers are with the slab held still, so by the reduced mass the stretch of a bond to one of its atoms is too low, by up to about half where that atom is much the lighter. The layer is held still too, so the stretch of a heavy atom's bond to one of its light atoms can be several times too low. The layer serves as the surface. Its atoms stay near their places in the lowest arrangement found in which all touch the slab, and none of the slab's moves by over about 1.8 Å. Each energy is taken against that layer alone. Whatever the equation names is added to the whole layer. Whether such a layer would form, or last at a process's temperature, isn't tested here.", "the_layer_alone_in_rev-vdW-DF2": {"copies_by_their_bonds": {"B to 3 Rh": 8, "B to 6 Rh": 6, "B to 4 Rh": 4, "B to 2 Rh": 3, "B to 5 Rh": 2, "B to 1 Rh": 1}, "contacts_of_bonding_length_between_copies": {"B–B": 23}, "copies_under_a_slab_atom": 8, "it_rebuilds_the_face": "It moves atoms of the slab by up to about 1.7 Å."}, "known_errors": ["Against 9 binding energies of H, O and small molecules on Ru, Rh and Ir, derived from measurements, the mean absolute error was 0.33 eV (29% of the mean size) in rev-vdW-DF2, 0.49 (43%) in r²SCAN+rVV10, 0.33 (29%) in optB88-vdW and 0.29 (25%) in RPBE. In rev-vdW-DF2, all of them were too strong. RPBE's error is mostly that of NH₃ and two alkanes, which it binds too weakly or not at all. In rev-vdW-DF2, 7 differences between them of over 0.2 eV (0.61 on average) were 25% off, and 100% had the right sign. So rev-vdW-DF2 missed our pass mark (0.2 eV and 25%, with differences under 50% off and 85% right in sign). Trends between faces are barely tested. No measured case had a halogen, a precursor or a large ligand, or was on Mo or a compound.", "In all 26 whole reactions that were checked against tabulated enthalpies (of metal halides, carbonyls and RuO₄), all four methods put the way from the gaseous precursor to the film too far uphill, by a mean 1.6 to 1.9 eV a molecule (47% to 57% of the mean size). Their spread doesn't show this error, and how it's shared among the steps is unknown.", "That check is of clean faces. Among spectators only two values were checked, water's binding among O on Ru and CO's barrier to burning among O on Rh (with 0.44 of a layer, against the measured 0.5), and the mean absolute error was 0.18 eV (20% of the mean size) in rev-vdW-DF2, 0.33 (37%) in r²SCAN+rVV10, 0.18 (21%) in optB88-vdW and 0.27 (30%) in RPBE. These are too few for a pass.", "A lower arrangement may exist. A fragment that is no step's reactant has seldom had such a start.", "Of 161 random states and tops on covered faces, a search twice as long from another seed found one lower by over 0.1 eV for 29 (18%), by 1.12 eV at most, and only a higher one for 25. It found one for 1 of the 2 that had none.", "In 14 random cases with no spin in the narrower cells, VASP's r²SCAN+rVV10 gave the saddles' heights over their two ends within 0.008 eV of this program's on average (1.0% of their mean size), and 0.04 eV at worst."], "search": "The learned potential PET-MAD relaxed 112 starts, and then 96 changes to the lowest. The starts brought the free molecule down onto the layer, so a lower form may lie behind a barrier. Another learned potential relaxed the lowest again, with more starts. DFT relaxed 3 of the proposed structures.", "reaction": "RhF6(g) → RhF6*", "its_energy_eV": {"covered": {"r²SCAN+rVV10": -7.82, "optB88-vdW": -7.5, "RPBE": -6.53, "signs": "agree"}, "clean": {"rev-vdW-DF2": -4.08, "r²SCAN+rVV10": -4.72, "optB88-vdW": -4.31, "RPBE": -3.06}}, "rise_from_the_clean_face_eV": {"rev-vdW-DF2": -3.23, "r²SCAN+rVV10": -3.09, "optB88-vdW": -3.19, "RPBE": -3.47, "range": "0.38 eV, 12% of their mean size (0.14 eV without RPBE)", "signs": "agree"}, "in_rev-vdW-DF2": {"bonded": "F to 1 B (×3)", "bonded_on_the_clean_face": "F to 1 Rh (×3)", "bonds_to_the_slab_Å": {"F3–B(l)": [1.35], "F5–B(l)": [1.4], "F6–B(l)": [1.39]}, "own_bonds_Å": {"Rh1–F2": 1.87, "Rh1–F3": 2.33, "Rh1–F4": 1.86, "Rh1–F5": 2.24, "Rh1–F6": 2.22, "Rh1–F7": 1.86}, "bader_charge_e": -2.3, "bader_charges_e": {"Rh1": 1.57, "F2": -0.5, "F3": -0.83, "F4": -0.49, "F5": -0.79, "F6": -0.79, "F7": -0.47}, "work_function_eV": {"the_layer_alone": 5.34, "with_it": 7.38}, "structure_Å": "Rh1 0.00 0.00 3.60; F2 1.56 -0.97 3.94; F3 -0.21 -1.52 1.84; F4 -1.22 -1.23 4.29; F5 1.41 1.55 2.80; F6 -1.82 1.13 2.98; F7 0.04 1.16 5.05; B(l) -0.74 -1.48 0.60; B(l) 1.29 1.87 1.45; B(l) -1.77 1.29 1.61"}, "doubts": ["Some of these results are doubtful; see the notes after them."], "notes_on_the_results": {"doubts": ["RhF6* moves distant atoms of the slab or the layer by up to 1.38 Å, so its energy may include a change of the face itself.", "In rev-vdW-DF2 1 of 3 starts of RhF6* didn't stay as they were. The lowest of those became RhF5* + F*, 0.89 eV above the given state, which may be short-lived.", "RhF6* on the clean face has a moment, but r²SCAN+rVV10 would make the whole slab a magnet. So that method ran without spin, and its energy includes rev-vdW-DF2's change with spin, of -0.07 eV."]}, "run_times": ["a search for a fragment's layers with the learned potential PET-MAD (88 atoms): 3,239 s on 16 vCPUs (AMD EPYC).", "anneals by molecular dynamics, and relaxations with a learned potential, and not DFT (88 atoms): 125 s on one shared H100.", "relaxations with a learned potential, and not DFT, 2 runs (88 to 95 atoms): 2 to 34 s each on one shared H100.", "rev-vdW-DF2 relaxation of a slab in our DFT code, 8 runs (88 to 95 atoms): 79 to 447 s each on 16 vCPUs (AMD EPYC, Intel Xeon).", "rev-vdW-DF2 single point on a slab in our DFT code, with a search for lower electronic states, 6 runs (88 to 95 atoms): 33 to 517 s each on 16 vCPUs (AMD EPYC, Intel Xeon).", "a search for a fragment's poses with the learned potential PET-MAD (95 atoms): 1,701 s on 16 vCPUs (AMD EPYC).", "r²SCAN+rVV10 single point on a slab in our DFT code, with a search for lower electronic states, 3 runs (88 to 95 atoms): 155 to 266 s each on 16 vCPUs (AMD EPYC).", "optB88-vdW single point on a slab in our DFT code, with a search for lower electronic states, 3 runs (88 to 95 atoms): 51 to 501 s each on 16 vCPUs (AMD EPYC, Intel Xeon).", "RPBE single point on a slab in our DFT code, with a search for lower electronic states, 3 runs (88 to 95 atoms): 51 to 115 s each on 16 vCPUs (AMD EPYC, Intel Xeon).", "rev-vdW-DF2 force constants of an adsorbate by finite differences in our DFT code, 2 runs (95 atoms): 487 to 1,291 s each on 16 vCPUs (Intel Xeon)."]}